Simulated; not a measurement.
{"series": "added F, on bare Nb(100)", "what_changes": "the coverage", "about": "These values are gathered from the members' own records, and the series may have further members that aren't given here. A pair of members is compared in the methods that have both. The methods disagree on it if two put it in opposite orders, each by more than any stated margin, and it's otherwise too close to tell if one is within that margin. Signs are counted likewise. A percentage is null where the mean size is within the margin. Agreement between methods doesn't show that they're right.", "quantities": [{"quantity": "the mean energy of 1/2 F₂(g) → F(surface), in eV", "methods_and_checks": ["r²SCAN+rVV10, on the lowest structures that a search on learned potentials and DFT's relaxations found. A mean or a change counts from the starting surface. RPBE and rev-vdW-DF2 are single points on the r²SCAN+rVV10 structures and lattice, and of those only rev-vdW-DF2 has dispersion. The cell keeps the untreated lattice, so a modified layer can be strained. Energies have no zero-point, thermal or spin–orbit terms, and none is a barrier. Against measurements, r²SCAN+rVV10 overbound atoms on metals by a mean 12% of their bonds (28% for halogens), where RPBE erred by 5%, and its shifts of levels were off by 38%. Both missed our marks."], "members": [{"member": "1.2 per nm², or 1/8 for each (1×1) cell of the unreconstructed face", "note": "The added atoms lie on the surface, and break none of its back bonds. Its own record lists a doubt.", "r²SCAN+rVV10": -5.21, "RPBE": -4.67, "rev-vdW-DF2": -4.92}, {"member": "2.3 per nm², or 1/4 for each (1×1) cell of the unreconstructed face", "note": "The added atoms lie on the surface, and break none of its back bonds. Its own record lists a doubt.", "r²SCAN+rVV10": -5.22, "RPBE": -4.66, "rev-vdW-DF2": -4.92}, {"member": "4.6 per nm², or 1/2 for each (1×1) cell of the unreconstructed face", "note": "The added atoms lie on the surface, and break none of its back bonds. Its own record lists a doubt.", "r²SCAN+rVV10": -5.2, "RPBE": -4.63, "rev-vdW-DF2": -4.89}, {"member": "6.9 per nm², or 3/4 for each (1×1) cell of the unreconstructed face", "note": "The added atoms lie on the surface, and break none of its back bonds. Its own record lists a doubt.", "r²SCAN+rVV10": -5.14, "RPBE": -4.55, "rev-vdW-DF2": -4.82}, {"member": "9.2 per nm², or 1 for each (1×1) cell of the unreconstructed face", "note": "The added atoms lie on the surface, and break none of its back bonds. Its own record lists a doubt.", "r²SCAN+rVV10": -5.07, "RPBE": -4.47, "rev-vdW-DF2": -4.76}, {"member": "13.8 per nm², or 3/2 for each (1×1) cell of the unreconstructed face", "note": "The added atoms lie on the surface, and break none of its back bonds. Its own record lists a doubt.", "r²SCAN+rVV10": -4.89, "RPBE": -4.19, "rev-vdW-DF2": -4.56}, {"member": "18.4 per nm², or 2 for each (1×1) cell of the unreconstructed face", "note": "The added atoms lie on the surface, and break none of its back bonds. Its own record lists a doubt.", "r²SCAN+rVV10": -4.74, "RPBE": -3.96, "rev-vdW-DF2": -4.39}, {"member": "27.6 per nm², or 3 for each (1×1) cell of the unreconstructed face", "note": "Back bonds broken in the cell: 13. Added atoms that lie beneath a neighbour: 4. Atoms other than H, N, O, S and halogens that lie over 1.2 Å from the starting places that they best match: 2 Nb (up to 4.4 Å; 2 lifted by over 1.5 Å, and at most 3.9). Its own record lists a doubt.", "r²SCAN+rVV10": -4.51, "RPBE": -3.89, "rev-vdW-DF2": -4.22}], "agreement": {"margin": 0.03, "all methods": {"on_each_member's_sign": {"agree": 8, "disagree": 0}, "on_each_pair's_order": {"agree": 25, "disagree": 0, "too_close_to_tell": 3}}, "RPBE against r²SCAN+rVV10": {"on_each_member's_sign": {"agree": 8, "disagree": 0}, "on_each_pair's_order": {"agree": 25, "disagree": 0, "too_close_to_tell": 3}, "mean_difference": 0.62, "mean_absolute_difference_as_percent_of_the_mean_size": 12.4, "mean_absolute_difference_in_changes_between_members_as_percent_of_their_mean_size": 30.5}, "rev-vdW-DF2 against r²SCAN+rVV10": {"on_each_member's_sign": {"agree": 8, "disagree": 0}, "on_each_pair's_order": {"agree": 25, "disagree": 0, "too_close_to_tell": 3}, "mean_difference": 0.313, "mean_absolute_difference_as_percent_of_the_mean_size": 6.3, "mean_absolute_difference_in_changes_between_members_as_percent_of_their_mean_size": 8.2}}}, {"quantity": "the change of the work function, in eV", "methods_and_checks": [{"for": ["1.2 per nm², or 1/8 for each (1×1) cell of the unreconstructed face", "2.3 per nm², or 1/4 for each (1×1) cell of the unreconstructed face", "4.6 per nm², or 1/2 for each (1×1) cell of the unreconstructed face", "6.9 per nm², or 3/4 for each (1×1) cell of the unreconstructed face", "9.2 per nm², or 1 for each (1×1) cell of the unreconstructed face", "13.8 per nm², or 3/2 for each (1×1) cell of the unreconstructed face", "18.4 per nm², or 2 for each (1×1) cell of the unreconstructed face"], "about": "r²SCAN+rVV10, on the lowest structures that a search on learned potentials and DFT's relaxations found. A mean or a change counts from the starting surface. RPBE and rev-vdW-DF2 are single points on the r²SCAN+rVV10 structures and lattice, and of those only rev-vdW-DF2 has dispersion. The cell keeps the untreated lattice, so a modified layer can be strained. Energies have no zero-point, thermal or spin–orbit terms, and none is a barrier. Against measurements, r²SCAN+rVV10 overbound atoms on metals by a mean 12% of their bonds (28% for halogens), where RPBE erred by 5%, and its shifts of levels were off by 38%. Both missed our marks."}, {"for": ["27.6 per nm², or 3 for each (1×1) cell of the unreconstructed face"], "about": "r²SCAN+rVV10, on the lowest structures that a search on learned potentials and DFT's relaxations found. A mean or a change counts from the starting surface. RPBE and rev-vdW-DF2 are single points on the r²SCAN+rVV10 structures and lattice, and of those only rev-vdW-DF2 has dispersion. The cell keeps the untreated lattice, so a modified layer can be strained. Energies have no zero-point, thermal or spin–orbit terms, and none is a barrier. Against measurements, r²SCAN+rVV10 overbound atoms on metals by a mean 12% of their bonds (28% for halogens), where RPBE erred by 5%, and its shifts of levels were off by 38%. Both missed our marks. A rebuilt layer's shift of levels depends on the structure that its search ended in, which all the methods share. In 76 such layers a second search moved it by a mean 22% (0.24 eV) in r²SCAN+rVV10, and by up to 2 eV, with a change of sign. It moved 78 plain overlayers' shifts by a mean 4%, and seven of those by 0.05 to 0.5 eV."}], "members": [{"member": "1.2 per nm², or 1/8 for each (1×1) cell of the unreconstructed face", "note": "Its own record lists a doubt.", "r²SCAN+rVV10": 0.03, "RPBE": 0.06, "rev-vdW-DF2": 0.07}, {"member": "2.3 per nm², or 1/4 for each (1×1) cell of the unreconstructed face", "note": "Its own record lists a doubt.", "r²SCAN+rVV10": 0.15, "RPBE": 0.19, "rev-vdW-DF2": 0.18}, {"member": "4.6 per nm², or 1/2 for each (1×1) cell of the unreconstructed face", "note": "Its own record lists a doubt.", "r²SCAN+rVV10": 0.45, "RPBE": 0.51, "rev-vdW-DF2": 0.49}, {"member": "6.9 per nm², or 3/4 for each (1×1) cell of the unreconstructed face", "note": "Its own record lists a doubt.", "r²SCAN+rVV10": 1.05, "RPBE": 1.07, "rev-vdW-DF2": 1.04}, {"member": "9.2 per nm², or 1 for each (1×1) cell of the unreconstructed face", "note": "Its own record lists a doubt.", "r²SCAN+rVV10": 1.64, "RPBE": 1.62, "rev-vdW-DF2": 1.56}, {"member": "13.8 per nm², or 3/2 for each (1×1) cell of the unreconstructed face", "note": "Its own record lists a doubt.", "r²SCAN+rVV10": 1.85, "RPBE": 1.8, "rev-vdW-DF2": 1.75}, {"member": "18.4 per nm², or 2 for each (1×1) cell of the unreconstructed face", "note": "Its own record lists a doubt.", "r²SCAN+rVV10": 2.14, "RPBE": 2.06, "rev-vdW-DF2": 2.0}, {"member": "27.6 per nm², or 3 for each (1×1) cell of the unreconstructed face", "note": "Its own record lists a doubt.", "r²SCAN+rVV10": 1.7, "RPBE": 1.73, "rev-vdW-DF2": 1.64}], "agreement": {"margin": 0.03, "all methods": {"on_each_member's_sign": {"agree": 7, "disagree": 0, "too_close_to_tell": 1}, "on_each_pair's_order": {"agree": 28, "disagree": 0}}, "RPBE against r²SCAN+rVV10": {"on_each_member's_sign": {"agree": 7, "disagree": 0, "too_close_to_tell": 1}, "on_each_pair's_order": {"agree": 28, "disagree": 0}, "mean_difference": 0.00375, "mean_absolute_difference_as_percent_of_the_mean_size": 3.7, "mean_absolute_difference_in_changes_between_members_as_percent_of_their_mean_size": 5.8}, "rev-vdW-DF2 against r²SCAN+rVV10": {"on_each_member's_sign": {"agree": 7, "disagree": 0, "too_close_to_tell": 1}, "on_each_pair's_order": {"agree": 28, "disagree": 0}, "mean_difference": -0.035, "mean_absolute_difference_as_percent_of_the_mean_size": 5.5, "mean_absolute_difference_in_changes_between_members_as_percent_of_their_mean_size": 8.5}}}, {"quantity": "the energy to take off Nb(g), in eV", "methods_and_checks": ["r²SCAN+rVV10. Each value is one local removal from the lowest structure that a search found, with ligands from within 5 Å. What stays behind was only relaxed, so a value is an upper bound, and can jump by several eV between members with the atom that was within reach and how well its hole heals. All the methods share those structures, so their agreement doesn't make such a jump a trend in etching. None has been checked against a measurement. RPBE and rev-vdW-DF2 are single points on the r²SCAN+rVV10 structures and lattice, and of those only rev-vdW-DF2 has dispersion. The cell keeps the untreated lattice, so a modified layer can be strained. Energies have no zero-point, thermal or spin–orbit terms, and none is a barrier."], "members": [{"member": "1.2 per nm², or 1/8 for each (1×1) cell of the unreconstructed face", "note": "Bonds cut: 5 Nb–Nb and 1 Nb–F. With the rest in its lowest known form it would be 7.16 eV in r²SCAN+rVV10. Its own record lists a doubt.", "r²SCAN+rVV10": 7.45, "RPBE": 6.71, "rev-vdW-DF2": 7.92}, {"member": "2.3 per nm², or 1/4 for each (1×1) cell of the unreconstructed face", "note": "Bonds cut: 5 Nb–Nb and 1 Nb–F. Its own record lists a doubt.", "r²SCAN+rVV10": 7.52, "RPBE": 6.8, "rev-vdW-DF2": 7.98}, {"member": "4.6 per nm², or 1/2 for each (1×1) cell of the unreconstructed face", "note": "Bonds cut: 4 Nb–Nb and 1 Nb–F. Its own record lists a doubt.", "r²SCAN+rVV10": 7.57, "RPBE": 6.91, "rev-vdW-DF2": 8.06}, {"member": "6.9 per nm², or 3/4 for each (1×1) cell of the unreconstructed face", "note": "Bonds cut: 5 Nb–Nb and 1 Nb–F. Its own record lists a doubt.", "r²SCAN+rVV10": 7.67, "RPBE": 7.27, "rev-vdW-DF2": 8.21}, {"member": "9.2 per nm², or 1 for each (1×1) cell of the unreconstructed face", "note": "Bonds cut: 6 Nb–Nb and 2 Nb–F. Its own record lists a doubt.", "r²SCAN+rVV10": 7.44, "RPBE": 7.46, "rev-vdW-DF2": 8.13}, {"member": "13.8 per nm², or 3/2 for each (1×1) cell of the unreconstructed face", "note": "Bonds cut: 3 Nb–Nb and 3 Nb–F. Its own record lists a doubt.", "r²SCAN+rVV10": 7.41, "RPBE": 7.03, "rev-vdW-DF2": 7.94}, {"member": "18.4 per nm², or 2 for each (1×1) cell of the unreconstructed face", "note": "Bonds cut: 4 Nb–Nb and 2 Nb–F. Its own record lists a doubt.", "r²SCAN+rVV10": 8.27, "RPBE": 7.34, "rev-vdW-DF2": 8.63}], "agreement": {"margin": 0.03, "all methods": {"on_each_member's_sign": {"agree": 7, "disagree": 0}, "on_each_pair's_order": {"agree": 12, "disagree": 7, "too_close_to_tell": 2}}, "RPBE against r²SCAN+rVV10": {"on_each_member's_sign": {"agree": 7, "disagree": 0}, "on_each_pair's_order": {"agree": 12, "disagree": 7, "too_close_to_tell": 2}, "mean_difference": -0.544, "mean_absolute_difference_as_percent_of_the_mean_size": 7.2, "mean_absolute_difference_in_changes_between_members_as_percent_of_their_mean_size": 123.1}, "rev-vdW-DF2 against r²SCAN+rVV10": {"on_each_member's_sign": {"agree": 7, "disagree": 0}, "on_each_pair's_order": {"agree": 16, "disagree": 2, "too_close_to_tell": 3}, "mean_difference": 0.506, "mean_absolute_difference_as_percent_of_the_mean_size": 6.6, "mean_absolute_difference_in_changes_between_members_as_percent_of_their_mean_size": 38.3}}}, {"quantity": "the energy to take off NbF₃(g), in eV", "methods_and_checks": ["r²SCAN+rVV10. Each value is one local removal from the lowest structure that a search found, with ligands from within 5 Å. What stays behind was only relaxed, so a value is an upper bound, and can jump by several eV between members with the atom that was within reach and how well its hole heals. All the methods share those structures, so their agreement doesn't make such a jump a trend in etching. None has been checked against a measurement. RPBE and rev-vdW-DF2 are single points on the r²SCAN+rVV10 structures and lattice, and of those only rev-vdW-DF2 has dispersion. The cell keeps the untreated lattice, so a modified layer can be strained. Energies have no zero-point, thermal or spin–orbit terms, and none is a barrier."], "members": [{"member": "4.6 per nm², or 1/2 for each (1×1) cell of the unreconstructed face", "note": "Bonds cut: 4 Nb–Nb and 5 Nb–F. It had 1 of its 3 ligands, and took 2 from other atoms. Its own record lists a doubt.", "r²SCAN+rVV10": 6.87, "RPBE": 5.23, "rev-vdW-DF2": 6.51}, {"member": "6.9 per nm², or 3/4 for each (1×1) cell of the unreconstructed face", "note": "Bonds cut: 6 Nb–Nb and 4 Nb–F. It had 2 of its 3 ligands, and took 1 from other atoms. Its own record lists a doubt.", "r²SCAN+rVV10": 6.52, "RPBE": 4.81, "rev-vdW-DF2": 6.14}, {"member": "9.2 per nm², or 1 for each (1×1) cell of the unreconstructed face", "note": "Bonds cut: 6 Nb–Nb and 4 Nb–F. It had 2 of its 3 ligands, and took 1 from other atoms. Its own record lists a doubt.", "r²SCAN+rVV10": 6.17, "RPBE": 4.43, "rev-vdW-DF2": 5.82}, {"member": "13.8 per nm², or 3/2 for each (1×1) cell of the unreconstructed face", "note": "Bonds cut: 4 Nb–Nb and 4 Nb–F. It had 3 of its 3 ligands already. Its own record lists a doubt.", "r²SCAN+rVV10": 5.36, "RPBE": 3.11, "rev-vdW-DF2": 4.89}, {"member": "18.4 per nm², or 2 for each (1×1) cell of the unreconstructed face", "note": "Bonds cut: 4 Nb–Nb and 4 Nb–F. It had 3 of its 3 ligands already. Its own record lists a doubt.", "r²SCAN+rVV10": 5.61, "RPBE": 2.98, "rev-vdW-DF2": 5.02}, {"member": "27.6 per nm², or 3 for each (1×1) cell of the unreconstructed face", "note": "Bonds cut: 4 Nb–Nb and 7 Nb–F. It had 3 of its 3 ligands, but by the net change it left 1 of those behind, and took 1 from other atoms. Its own record lists a doubt.", "r²SCAN+rVV10": 4.0, "RPBE": 1.88, "rev-vdW-DF2": 3.61}], "agreement": {"margin": 0.03, "all methods": {"on_each_member's_sign": {"agree": 6, "disagree": 0}, "on_each_pair's_order": {"agree": 14, "disagree": 1}}, "RPBE against r²SCAN+rVV10": {"on_each_member's_sign": {"agree": 6, "disagree": 0}, "on_each_pair's_order": {"agree": 14, "disagree": 1}, "mean_difference": -2.02, "mean_absolute_difference_as_percent_of_the_mean_size": 35.0, "mean_absolute_difference_in_changes_between_members_as_percent_of_their_mean_size": 37.8}, "rev-vdW-DF2 against r²SCAN+rVV10": {"on_each_member's_sign": {"agree": 6, "disagree": 0}, "on_each_pair's_order": {"agree": 15, "disagree": 0}, "mean_difference": -0.423, "mean_absolute_difference_as_percent_of_the_mean_size": 7.4, "mean_absolute_difference_in_changes_between_members_as_percent_of_their_mean_size": 8.4}}}, {"quantity": "the energy to take off NbF₅(g), in eV", "methods_and_checks": ["r²SCAN+rVV10. Each value is one local removal from the lowest structure that a search found, with ligands from within 5 Å. What stays behind was only relaxed, so a value is an upper bound, and can jump by several eV between members with the atom that was within reach and how well its hole heals. All the methods share those structures, so their agreement doesn't make such a jump a trend in etching. None has been checked against a measurement. RPBE and rev-vdW-DF2 are single points on the r²SCAN+rVV10 structures and lattice, and of those only rev-vdW-DF2 has dispersion. The cell keeps the untreated lattice, so a modified layer can be strained. Energies have no zero-point, thermal or spin–orbit terms, and none is a barrier."], "members": [{"member": "6.9 per nm², or 3/4 for each (1×1) cell of the unreconstructed face", "note": "Bonds cut: 4 Nb–Nb and 9 Nb–F. It had 1 of its 5 ligands, and took 4 from other atoms. Its own record lists a doubt.", "r²SCAN+rVV10": 6.97, "RPBE": 4.75, "rev-vdW-DF2": 6.13}, {"member": "9.2 per nm², or 1 for each (1×1) cell of the unreconstructed face", "note": "Bonds cut: 6 Nb–Nb and 8 Nb–F. It had 2 of its 5 ligands, and took 3 from other atoms. Its own record lists a doubt.", "r²SCAN+rVV10": 6.32, "RPBE": 4.03, "rev-vdW-DF2": 5.51}, {"member": "13.8 per nm², or 3/2 for each (1×1) cell of the unreconstructed face", "note": "Bonds cut: 3 Nb–Nb and 9 Nb–F. It had 3 of its 5 ligands, and took 2 from other atoms. Its own record lists a doubt.", "r²SCAN+rVV10": 4.96, "RPBE": 1.87, "rev-vdW-DF2": 3.94}, {"member": "18.4 per nm², or 2 for each (1×1) cell of the unreconstructed face", "note": "Bonds cut: 4 Nb–Nb and 10 Nb–F. It had 4 of its 5 ligands, but by the net change it left 1 of those behind, and took 2 from other atoms. Its own record lists a doubt.", "r²SCAN+rVV10": 4.33, "RPBE": 0.46, "rev-vdW-DF2": 3.09}, {"member": "27.6 per nm², or 3 for each (1×1) cell of the unreconstructed face", "note": "Bonds cut: 2 Nb–F. It had 5 of its 5 ligands already. Its own record lists a doubt.", "r²SCAN+rVV10": 1.65, "RPBE": 0.33, "rev-vdW-DF2": 1.29}], "agreement": {"margin": 0.03, "all methods": {"on_each_member's_sign": {"agree": 5, "disagree": 0}, "on_each_pair's_order": {"agree": 10, "disagree": 0}}, "RPBE against r²SCAN+rVV10": {"on_each_member's_sign": {"agree": 5, "disagree": 0}, "on_each_pair's_order": {"agree": 10, "disagree": 0}, "mean_difference": -2.56, "mean_absolute_difference_as_percent_of_the_mean_size": 52.8, "mean_absolute_difference_in_changes_between_members_as_percent_of_their_mean_size": 47.3}, "rev-vdW-DF2 against r²SCAN+rVV10": {"on_each_member's_sign": {"agree": 5, "disagree": 0}, "on_each_pair's_order": {"agree": 10, "disagree": 0}, "mean_difference": -0.854, "mean_absolute_difference_as_percent_of_the_mean_size": 17.6, "mean_absolute_difference_in_changes_between_members_as_percent_of_their_mean_size": 15.6}}}]}